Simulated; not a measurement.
{"formula": "C19H25NO8", "space_group": "P1", "property": "spin–orbit splittings at the band edges", "method": {"name": "r²SCAN with spin–orbit coupling", "program": "dft", "known_error": "In our tests on 11 semiconductors with no atom heavier than tellurium, r²SCAN's split-off energies were typically 5% under the measured ones (in Carrier and Wei, arXiv:cond-mat/0403409), while its gaps are usually too narrow, and its spin splittings have had only one test against measurement (Sakano et al., arXiv:1205.3005)."}, "notes": ["The bands, and so the gap, were made self-consistent with spin–orbit coupling, with no atom moved.", "Coordinates of k are in the reciprocal axes of the conventional cell.", "The remaining notes are on the crystal's structure and ground state.", "In a crystal of molecules, the gap in r²SCAN+rVV10 was typically 35 to 45% narrower than by G₀W₀ in our tests."], "caution": "The crystal's structure or ground state is in some doubt; see the notes after the results.", "values": {"r²SCAN_gap_without_the_coupling_eV": 3.41, "r²SCAN_gap_with_the_coupling_eV": 3.41, "valence_top_at": "near k = (0.42, −0.08, 0.5)", "conduction_bottom_at": "near k = (0.5, 0.51, 0.31)", "valence_spin_splitting_meV": 0, "valence_spin_splitting_coefficient_α_eV_Å": "under 0.05", "conduction_spin_splitting_meV": 0, "conduction_spin_splitting_coefficient_α_eV_Å": "under 0.05"}, "structure": {"cell": {"a": 5.02, "b": 9.727, "c": 9.954, "alpha": 84.44, "beta": 77.35, "gamma": 88.75}, "sites": [["C", "1a", 0, 0, 0], ["C", "1a", -0.0089, 0.4732, 0.7015], ["C", "1a", 0.0118, 0.7809, 0.3247], ["C", "1a", 0.1334, 0.7497, 0.645], ["C", "1a", 0.1728, 0.5278, 0.7697], ["C", "1a", 0.1509, 0.1845, 0.2882], ["C", "1a", 0.2427, 0.6668, 0.742], ["C", "1a", 0.2234, 0.5542, 0.2914], ["C", "1a", 0.3372, 0.3078, 0.277], ["C", "1a", 0.4225, 0.7332, 0.8167], ["C", "1a", 0.4741, 0.2958, 0.3994], ["C", "1a", 0.5378, 0.3218, 0.1378], ["C", "1a", 0.6694, 0.7069, 0.9916], ["C", "1a", 0.643, 0.1427, 0.7137], ["C", "1a", 0.8381, 0.7869, 0.4715], ["C", "1a", 0.8809, 0.557, 0.6053], ["C", "1a", 0.905, 0.8856, 0.2246], ["C", "1a", 0.9165, 0.3257, 0.739], ["C", "1a", 0.9523, 0.6962, 0.5757], ["H", "1a", 0.0529, 0.1, 0.0267], ["H", "1a", 0.0175, 0.1704, 0.3911], ["H", "1a", 0.1247, 0.9792, 0.9005], ["H", "1a", 0.0231, 0.1991, 0.2127], ["H", "1a", 0.1893, 0.8581, 0.6259], ["H", "1a", 0.2241, 0.8086, 0.3205], ["H", "1a", 0.2541, 0.4617, 0.8449], ["H", "1a", 0.2761, 0.0921, 0.2703], ["H", "1a", 0.324, 0.3108, 0.4944], ["H", "1a", 0.4284, 0.3416, 0.0543], ["H", "1a", 0.5434, 0.77, 1.0658], ["H", "1a", 0.6402, 0.3687, 0.3877], ["H", "1a", 0.5562, 0.1913, 0.4088], ["H", "1a", 0.4908, 0.1248, 0.655], ["H", "1a", 0.5543, 0.1264, 0.8239], ["H", "1a", 0.6309, 0.7549, 0.4712], ["H", "1a", 0.7583, 0.621, 0.0446], ["H", "1a", 0.6838, 0.4048, 0.1315], ["H", "1a", 0.6504, 0.2253, 0.1235], ["H", "1a", 0.7353, 0.5139, 0.5549], ["H", "1a", 0.8269, 0.7698, 0.9221], ["H", "1a", 0.7835, 0.9974, 0.9997], ["H", "1a", 0.8271, 0.8938, 0.4971], ["H", "1a", 0.8176, 0.0741, 0.6884], ["H", "1a", 0.8303, 0.6016, 0.2829], ["O", "1a", 0.0168, 0.2497, 0.8187], ["O", "1a", 0.067, 0.8929, 0.0987], ["O", "1a", 0.1445, 0.4255, 0.2827], ["O", "1a", 0.4901, 0.8538, 0.7933], ["O", "1a", 0.4475, 0.5887, 0.3065], ["O", "1a", 0.5, 0.6464, 0.9136], ["O", "1a", 0.7027, 0.9557, 0.2563], ["O", "1a", 0.7259, 0.2846, 0.6763], ["N", "1a", 0.0155, 0.6435, 0.2801]], "relaxed_in": "r²SCAN+rVV10", "starting_structure": "a measured one from the Crystallography Open Database"}, "ground_state": {"method": "r²SCAN+rVV10", "program": "dft", "energy_above_hull_meV_per_atom": 170, "magnetic_order": "none"}, "notes_on_the_results": {"notes": ["Without the coupling, neither edge is a threefold level that lies clear of the other bands, so no split-off energy is given.", "Spins at the valence edge: the band's two branches lie within 1 meV of each other. Near the zone-boundary point k = (0.5, 0, 0.5) they have no splitting that is linear in k, or one with a coefficient under 0.05 eV Å.", "Spins at the conduction edge: the band's two branches lie within 1 meV of each other. Near the zone-boundary point k = (0.5, 0.5, 0.5) they have no splitting that is linear in k, or one with a coefficient under 0.05 eV Å.", "The remaining notes are on the crystal's structure and ground state.", "The crystal's relaxation moved far from the starting structure.", "Its volume ends 9% smaller and its cell's c ends 7% shorter than in the measured structure from which it began. The calculation leaves out thermal and zero-point expansion."]}, "run_times": {"this_property": ["r²SCAN single point, 2 runs (53 atoms): 10 s (20 k-points) and 43 s (84 k-points) on 16 vCPUs (Intel Xeon).", "r²SCAN single point with band energies, 2 runs (53 atoms, 20 k-points): 21 s (bands at 14 k-points) and 43 s (bands at 69 k-points) on 16 vCPUs (Intel Xeon).", "r²SCAN+SOC single point with band energies (53 atoms, 20 k-points, with a search for the band edges over many further k-points): 3.9 min on 16 vCPUs (Intel Xeon).", "Together these used 94 vCPU-minutes."]}}